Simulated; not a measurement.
{"title": "A matched pair for the selective deposition of Mo: MoCl₅, with thiophene as the inhibitor, on Mo(110) and on SiO₂", "precursor": "MoCl₅ [molybdenum pentachloride]", "inhibitor": "thiophene", "series": ["Selective deposition: MoCl₅ [molybdenum pentachloride], after each inhibitor, on two surfaces. The first is bare Mo(110), and the second is amorphous SiO₂ with 4.1 OH per nm²"], "method": "Plane-wave PAW DFT, on periodic slabs. Learned potentials quenched any glass and proposed the poses and paths, and r²SCAN+rVV10 refined the lowest, so it gives the structures, bond lengths and charges. The other functionals' energies are single points on those structures, with hybrids only where the slab has a gap. A lower pose or path may exist, and only a few sorts of first reaction were searched. On a layer those were up to three sorts at what is left of the surface, and one attack on the inhibitor.", "known_errors": "Such calculations failed our test of whether they predict a measured selectivity. A kinetic rule, which we fixed beforehand, turned their energies into a call of growth on one surface, on the other, or with no selectivity. It was right for 22 of 50 published cases (44%), where always saying “no selectivity” is right for 25. Of the 25 selective cases it got 6 and had 3 backwards, and it called 9 of the other 25 selective. Where all the functionals agreed it was right for 19 of 38. On 24 further cases it got 11, as does that same guess. This tests the slabs, the energies and that rule together, and says nothing of any one energy's accuracy. The simpler comparisons of rates that are given here weren't tested themselves, and neither they nor the methods' agreement should be read as a forecast of whether or where a film grows. Each surface is one small, ideal patch, which is taken to stay as it is. A rate is that of the most reactive site that was found, however scarce, so a face with few such sites can seem as reactive as one with many. Steps, grain boundaries, dirt, later reactions, the precursor's decomposition in the gas and the growth of nuclei are left out, so a ratio of first steps' rates isn't a film's selectivity. This method's transition states missed our check against measurements: r²SCAN+rVV10 put 18 of 19, mostly of small molecules on silicon and metals, lower against the gas than experiments do, and was off by 0.38 eV on average (76% of their mean size, or 3.7 decades in a rate at 250 °C), and rev-vdW-DF2 by 0.30 eV (59%). A second check judged r²SCAN+rVV10's mean errors by pass marks that we fixed beforehand. Its measurements are mostly of small molecules, and its desorptions mostly of weakly bound ones, near 200 K. The 55 free-energy barriers to desorption from metals were 22% off, mostly too high, which passes, but is no better than guessing one value for all (rev-vdW-DF2 was 30% off, mostly too low, and misses). Without Au and Ag r²SCAN+rVV10's error is 32%, which would miss. The 31 on bare oxides and graphite were 18% off, which passes (rev-vdW-DF2 was 29% off, and misses). The 20 prefactors of desorption were 1.5 decades off, mostly too high, which only just passes, but is no better than guessing one value for all. The 16 free-energy barriers to a first reaction on metals were 26% off, mostly too low, which misses (rev-vdW-DF2 was 26% off, mostly too low, and misses). The 14 free-energy barriers to a layer's decomposition on metals were 51% off, mostly too high, which misses, and is no better than guessing one value for all (rev-vdW-DF2 was 50% off, and misses). The worst was four times too high, in a perfect layer that left its fragments no free site, and 3 more layers gave no value. The 10 chances that a precursor reacts at a collision were 4.2 decades off, too high in 8, which misses, and is no better than guessing one value for all (rev-vdW-DF2 was 4.0 decades off, too high in 8, and misses). About half of those references are our estimates from the dose that saturates a face, whereas the calculation is for its best site. The 12 chances that H₂ or CH₄ reacts at a collision with a metal were 1.6 decades off, too high in 12, which passes (rev-vdW-DF2 was 1.0 decades off, too high in 10, and passes). The 43 full layers' densities were 27% off, which misses. On metals the outcome was right for 42 of 43 molecules that react on heating, and 18 of 27 that leave whole, which misses. Another 5 of its slowest cases hadn't ended. No rate was checked for a precursor of Mo, Ru or Hf, on a native oxide, or for any precursor on a layer. The SiO₂ slab isn't in its lowest form. The values here count from the slab as it was prepared, unless they say otherwise.", "definitions": "Energies are electronic ones, in eV, with no zero-point term. A binding energy, a top and a reaction energy count from the surface and the molecule apart, and are negative where they lie lower. A reaction's top is its highest saddle, or what stands in for one, and its products may lie higher still. Its barrier is that top above the whole molecule's bound state, as it's given. No barrier was searched between that state and the gas or a path's start, so the desorption barrier is taken as the binding's size. A reaction's values are those of the site where its path was followed, and its product may lie lower at another. A table of the fastest reaction's rates takes each method's own fastest at each temperature. But on a layer each reaction's way in from the gas was followed too, and gives the top where it's the harder step. A star marks what is bound to the surface, and ·H a molecule or ligand that has taken up a hydrogen.", "rates": {"about": "Rates are by transition-state theory, from each named method's energies on r²SCAN+rVV10's structures, with a value for each temperature. The spread is the range of the methods' logarithms. rev-vdW-DF2 and optB88-vdW are close kin, so their agreement shows little. Gases are ideal, with their translation, rigid rotation, symmetry number and spin. Calculated vibrations are r²SCAN+rVV10's harmonic ones, of the whole molecule and of the surface's light atoms that it engages. A small imaginary one counts as real, and any under 50 cm⁻¹ is raised to that. Vibrations from the clean face are r²SCAN+rVV10's harmonic ones for the same sort of state without the inhibitor, so they leave out any entropy that crowding takes. Estimated vibrations come from a rule of ours, which turns a gas's rigid motions into soft vibrations and is fitted to calculated ones, so their prefactors are only typical ones. On 919 calculated states, most of them outside that fit, it misses the free energy's thermal part by 12% on average (about 13-fold in a rate at 280 °C), and by far more with bulky ligands, so it's shifted to match a like calculated state where there is one. Every site is taken to cover 0.2 nm², to match the calculated one, to ignore its neighbours and to trap each molecule that strikes it while it's empty. Desorption follows from that by detailed balance. “At once” marks a constant over kT/h, about 10¹³ s⁻¹, where this theory fails and no spread is given. A reaction's rate is how fast an unreacted site is converted for good, if that were its only reaction. A product can fall back until its by-product leaves, or until a further step uses it up, which is assumed to take a second. Only the time that a site spends unreacted is counted, so a rate can exceed that step's. A reaction with no barrier, whose product lies below the bound molecule, is taken straight from the gas, with no wait as that molecule, so its rate is an upper limit. The rate includes the wait for a molecule, so it can't exceed the collisions, and methods that all reach that limit may still differ on the barrier. Tunnelling, other conformers and a weakly bound molecule's free gliding are left out, so the spread isn't the whole error. These are single steps on an ideal face, and not rates of growth.", "celsius": [250, 400, 550], "pressures_Pa": {"precursor": 10, "inhibitor": 100}}, "surfaces": {"Mo(110)": {"is": "bare Mo(110)", "work_function_eV": {"r²SCAN+rVV10": 4.74}}, "SiO₂": {"is": "amorphous SiO₂ with 4.1 OH per nm²", "note": "This is one patch of 1.5 nm² of one glass, whose sites differ from each other and from other patches'. It has strained small rings, and hollows about 5 Å deep.", "slab's_band_edges_from_the_vacuum_eV": {"r²SCAN+rVV10": {"highest_filled": -8.15, "lowest_empty": -1.93}, "HSE06-D3(BJ)": {"highest_filled": -9.09, "lowest_empty": -1.75}}}}, "precursor_on_the_clean_surfaces": {"Mo(110)": {"cell": "1.12 nm², 64 atoms before the gas, 3×3 k-points and 510 eV", "doubts": ["Some of these results are doubtful; see the notes after them."], "whole_molecule": {"shortest_distances_Å": {"its Mo to the face's Mo": 2.58, "its Cl to the face's Mo": 2.41}, "its_most_stretched_bond": "Mo–Cl, by 16%", "bader_charge_of_the_bound_molecule_e": -1.8, "binding_energy_eV": {"r²SCAN+rVV10": -6.78, "rev-vdW-DF2": -6.31, "optB88-vdW": -6.23, "spread": "0.55 eV (8%)"}, "vibrations": "calculated", "desorption": {"log10_prefactor_per_second_at_400_C": 17.4, "log10_rate_constant_per_second": {"r²SCAN+rVV10": [-46.6, -32.3, -23.3], "rev-vdW-DF2": [-42.0, -28.8, -20.4], "optB88-vdW": [-41.3, -28.2, -19.9], "spread": [5.3, 4.1, 3.4]}}}, "fastest_reaction_by_r²SCAN+rVV10_at_400_C": {"equation": "MoCl₅ → MoCl₄* + Cl*", "doubts": ["Some of these results are doubtful; see the notes after them."], "sort": "scission of its Mo–Cl bond", "bader_charge_of_the_gas's_atoms_at_its_end_e": -2.19, "vibrations": "calculated", "notes_on_the_results": {"doubts": ["No barrier was found on the path to its product, so its rate is an upper limit."]}}, "log10_rate_of_the_fastest_reaction_per_site_per_second": {"r²SCAN+rVV10": [4.1, 4.1, 4.0], "rev-vdW-DF2": [4.1, 4.1, 4.0], "optB88-vdW": [4.1, 4.1, 4.0], "spread": [0.0, 0.0, 0.0]}, "notes_on_the_results": {"doubts": ["The search for poses also met a reacted state (MoCl₅ → MoCl₃* + Cl* + Cl*) at about -7.7 eV in r²SCAN+rVV10, below the bound molecule and every product on the surface that is given. No path to it is given, so the molecule may be held more firmly than these values and rates suggest."]}}, "SiO₂": {"cell": "1.45 nm², 101 atoms before the gas, 1×1 k-points and 540 eV", "whole_molecule": {"shortest_distances_Å": {"its Mo to the face's O": 2.28, "its Cl to the face's H": 2.11}, "bader_charge_of_the_bound_molecule_e": -0.04, "binding_energy_eV": {"r²SCAN+rVV10": -1.08, "rev-vdW-DF2": -0.9, "optB88-vdW": -1.18, "HSE06-D3(BJ)": -1.15, "spread": "0.28 eV (26%)"}, "vibrations": "calculated", "desorption": {"log10_prefactor_per_second_at_400_C": 17.6, "log10_rate_constant_per_second": {"r²SCAN+rVV10": [8.3, 10.4, 11.7], "rev-vdW-DF2": [10.0, 11.7, 12.8], "optB88-vdW": [7.4, 9.7, 11.1], "HSE06-D3(BJ)": [7.6, 9.9, 11.3], "spread": [2.6, 2.0, 1.7]}}}, "fastest_reaction_by_r²SCAN+rVV10_at_400_C": {"equation": "O–H* + MoCl₅ → O–MoCl₄* + HCl", "doubts": ["Some of these results are doubtful; see the notes after them."], "sort": "exchange of its Cl with the face's O–H", "lengths_at_its_top_Å": {"O–H, parting": 1.83, "H–Cl, forming": 1.31, "Mo–O, forming": 1.96}, "barrier_eV": {"r²SCAN+rVV10": 0.66, "rev-vdW-DF2": 0.6, "optB88-vdW": 0.56, "HSE06-D3(BJ)": 0.64, "spread": "0.10 eV (15%)"}, "top_eV": {"r²SCAN+rVV10": -0.41, "rev-vdW-DF2": -0.31, "optB88-vdW": -0.62, "HSE06-D3(BJ)": -0.51, "spread": "0.31 eV (76%)"}, "reaction_energy_with_the_by_product_in_the_gas_eV": {"r²SCAN+rVV10": -0.2, "rev-vdW-DF2": -0.15, "optB88-vdW": -0.4, "HSE06-D3(BJ)": -0.35, "spread": "0.25 eV (125%)"}, "the_same_with_the_product_settled_to_a_lower_form_which_the_rates_do_not_use_eV": {"r²SCAN+rVV10": -0.67, "rev-vdW-DF2": -0.5, "optB88-vdW": -0.65, "HSE06-D3(BJ)": -0.72, "spread": "0.22 eV (33%)"}, "desorption_barrier_of_the_by_product_eV": {"r²SCAN+rVV10": 0.34, "rev-vdW-DF2": 0.31, "optB88-vdW": 0.4, "HSE06-D3(BJ)": 0.37, "spread": "0.09 eV (26%)"}, "vibrations": "calculated", "log10_prefactor_per_second_at_400_C": 13.3, "notes_on_the_results": {"doubts": ["Another proposed path, which might be lower, came to nothing in DFT."]}}, "log10_rate_of_the_fastest_reaction_per_site_per_second": {"r²SCAN+rVV10": [3.1, 2.3, 1.8], "rev-vdW-DF2": [2.2, 1.6, 1.2], "optB88-vdW": [4.1, 3.7, 3.1], "HSE06-D3(BJ)": [3.8, 3.0, 2.4], "spread": [1.9, 2.1, 1.9]}, "other_reactions": [{"equation": "MoCl₅ → MoCl₄* + Cl*", "no_result": "DFT followed it, but its top, its product or its rate was unsound, so its values are left out. As calculated it wasn't clearly faster than those that are given, though it might be."}]}}, "inhibitor_on_the_clean_surfaces": {"Mo(110)": {"cell": "1.12 nm², 64 atoms before the gas, 3×3 k-points and 510 eV", "whole_molecule": {"shortest_distances_Å": {"its C to the face's Mo": 2.15, "its S to the face's Mo": 2.46}, "its_most_stretched_bond": "C–S, by 9%", "bader_charge_of_the_bound_molecule_e": -1.05, "binding_energy_eV": {"r²SCAN+rVV10": -2.88, "rev-vdW-DF2": -2.63, "optB88-vdW": -2.47, "spread": "0.41 eV (14%)"}, "vibrations": "calculated", "desorption": {"log10_prefactor_per_second_at_400_C": 17.4, "log10_rate_constant_per_second": {"r²SCAN+rVV10": [-9.9, -3.8, 0.1], "rev-vdW-DF2": [-7.5, -1.9, 1.6], "optB88-vdW": [-5.9, -0.7, 2.6], "spread": [4.0, 3.1, 2.5]}}}, "fastest_reaction_by_r²SCAN+rVV10_at_400_C": {"equation": "thiophene → C₄H₄S*, with its ring open", "doubts": ["Some of these results are doubtful; see the notes after them."], "sort": "scission of its C–S bond", "lengths_at_its_top_Å": {"C–S, parting": 1.83}, "bader_charge_of_the_gas's_atoms_at_its_end_e": -1.58, "barrier_eV": {"r²SCAN+rVV10": 0.05, "rev-vdW-DF2": 0.05, "optB88-vdW": 0.02, "spread": "0.03 eV"}, "vibrations": "calculated", "log10_prefactor_per_second_at_400_C": 12.6, "notes_on_the_results": {"doubts": ["Its saddle is very loose, or another motion's."]}}, "log10_rate_of_the_fastest_reaction_per_site_per_second": {"r²SCAN+rVV10": [5.4, 5.3, 5.3], "rev-vdW-DF2": [5.4, 5.3, 5.3], "optB88-vdW": [5.4, 5.3, 5.3], "spread": [0.0, 0.0, 0.0]}}}, "inhibitor_layers": {"Mo(110)": {"form": "a layer of C₄H₄S from thiophene, held by S–Mo and C–Mo bonds (thiophene → C₄H₄S*)", "molecules_in_the_cell": 4, "molecules_per_nm2": 2.6, "height_Å": 3.0, "bonds_to_the_face": {"C–Mo": {"for_each_molecule": 7.0, "mean_Å": 2.32}, "S–Mo": {"for_each_molecule": 2.0, "mean_Å": 2.46}}, "share_of_the_face_hidden_from_above": 0.85, "widest_opening_from_above_Å": 1.5, "widest_opening_with_one_missing_Å": 5.4, "energy_of_adding_the_first_eV": {"r²SCAN+rVV10": -4.49, "rev-vdW-DF2": -4.17, "optB88-vdW": -3.99, "spread": "0.50 eV (11%)"}, "notes_on_the_results": {"doubts": ["With one more molecule, other bonds changed as DFT relaxed it, so a denser layer of further products may form."]}}, "SiO₂": {"no_layer": "No layer was built, since by r²SCAN+rVV10 the whole molecule leaves within a second even at 100 °C, and no reaction that was found would leave a lasting product within an hour at 1 kPa and up to 400 °C."}}, "precursor_on_a_layer_with_one_molecule_missing": {"Mo(110)": {"cell": "1.54 nm², with 115 atoms in the slab and its layer, 2×2 k-points and a cutoff of 510 eV", "not_searched": ["No further reaction was searched, since in the learned potential the precursor reacts freely with the face itself."], "whole_molecule": {"shortest_distances_Å": {"its Cl to the face's Mo": 2.52}, "height_of_its_Mo_above_the_undisturbed_layer's_highest_heavy_atom_Å": 1.5, "bader_charge_of_the_bound_molecule_e": -1.48, "binding_energy_eV": {"r²SCAN+rVV10": -4.36, "rev-vdW-DF2": -3.54, "optB88-vdW": -3.68, "spread": "0.82 eV (19%)"}, "vibrations": "estimated", "desorption": {"log10_prefactor_per_second_at_400_C": 18.1, "log10_rate_constant_per_second": {"r²SCAN+rVV10": [-22.7, -13.6, -7.8], "rev-vdW-DF2": [-14.8, -7.4, -2.8], "optB88-vdW": [-16.1, -8.4, -3.6], "spread": [7.9, 6.2, 5.0]}}}, "fastest_reaction_by_r²SCAN+rVV10_at_400_C": {"equation": "MoCl₅ → MoCl₄* + Cl*", "doubts": ["Some of these results are doubtful; see the notes after them."], "sort": "scission of its Mo–Cl bond", "vibrations": "from the clean face and estimated", "notes_on_the_results": {"doubts": ["No barrier was found on the path to its product, so its rate is an upper limit.", "That nothing hinders its way from the gas is the learned potential's finding alone."]}}, "log10_rate_of_the_fastest_reaction_per_site_per_second": {"r²SCAN+rVV10": [4.1, 4.1, 4.0], "rev-vdW-DF2": [4.1, 4.1, 4.0], "optB88-vdW": [4.1, 4.1, 4.0], "spread": [0.0, 0.0, 0.0]}, "other_reactions": [{"equation": "MoCl₅ → its products* (Mo–Cl parted)", "doubts": ["Some of these results are doubtful; see the notes after them."], "notes_on_the_results": {"doubts": ["No barrier was found.", "That nothing hinders its way from the gas is the learned potential's finding alone."]}}]}}, "run_times": {"about": "Measured hours of all the calculations that this pair draws on, most of which other records share. A card is a GPU.", "programs": ["dft", "dft", "PET-MAD-S 1.6.0", "simple-dftd3 1.7"], "r²SCAN+rVV10": {"core_hours": 656.01}, "rev-vdW-DF2": {"core_hours": 63.51}, "optB88-vdW": {"core_hours": 66.53}, "HSE06-D3(BJ)": {"core_hours": 1.52, "card_hours": 0.07}, "ωB97M-V": {"core_hours": 0.35, "card_hours": 0.01}, "searches, and other runs": {"core_hours": 137.7, "card_hours": 0.1}}}